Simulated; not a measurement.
{"series": "Loss of iPr from Ti(iPr)Z3 as a radical, in the gas", "what_changes": "the ligand Z, which stays", "about": "These values are gathered from the members' own records, and the series may have further members that aren't given here. A pair of members is compared in the methods that have both. The methods disagree on it if two put it in opposite orders, each by more than any stated margin, and it's otherwise too close to tell if one is within that margin. Signs are counted likewise. A percentage is null where the mean size is within the margin. Agreement between methods doesn't show that they're right.", "quantities": [{"quantity": "the reaction's enthalpy at 298 K, in kJ/mol", "methods_and_checks": ["Single points, in Gaussian bases, on PBE0-D3(BJ) structures, with shared vibrational and spin–orbit terms. CCSD(T) is in a triple-zeta basis, with MP2's correction to quadruple zeta. A member may never have been made. The check that follows covers only the members that are marked as within it. On 30 measured transition metals' bond enthalpies (nearly all to F, Cl or methyl, and none of them to Zr or Hf), ωB97M-V is off by a mean of 18 kJ/mol (4.8%), and passes the marks that were set beforehand."], "members": [{"member": "Ti(iPr)4 (Z = iPr, isopropyl)", "note": "It's within the check.", "ωB97M-V": 231.3, "PBE0-D3(BJ)": 228.1, "r²SCAN-D4": 228.9, "ωB97M(2)": 243.1, "CCSD(T)": 253.2}, {"member": "Ti(iPr)Cl3 (Z = Cl)", "note": "It's within the check. ωB97M-V's reaction energy is 31 kJ/mol below CCSD(T)'s 224 (both electronic), so the main value is unsure.", "ωB97M-V": 183.9, "PBE0-D3(BJ)": 187.3, "r²SCAN-D4": 199.7, "ωB97M(2)": 206.3, "CCSD(T)": 214.6}, {"member": "Ti(iPr)(NMe2)3 (Z = NMe2, dimethylamido)", "note": "It's within the check. ωB97M-V's reaction energy is 28 kJ/mol below CCSD(T)'s 263 (both electronic), so the main value is unsure.", "ωB97M-V": 224.9, "PBE0-D3(BJ)": 220.1, "r²SCAN-D4": 222.9, "ωB97M(2)": 244.8, "CCSD(T)": 252.8}, {"member": "Ti(iPr)(OMe)3 (Z = OMe, methoxo)", "note": "It's within the check.", "ωB97M-V": 198.9, "PBE0-D3(BJ)": 197.8, "r²SCAN-D4": 206.4, "ωB97M(2)": 213.9, "CCSD(T)": 221.5}], "agreement": {"margin": 4.0, "all methods": {"on_each_member's_sign": {"agree": 4, "disagree": 0}, "on_each_pair's_order": {"agree": 5, "disagree": 0, "too_close_to_tell": 1}}, "PBE0-D3(BJ) against ωB97M-V": {"on_each_member's_sign": {"agree": 4, "disagree": 0}, "on_each_pair's_order": {"agree": 6, "disagree": 0}, "mean_difference": -1.43, "mean_absolute_difference_as_percent_of_the_mean_size": 1.5, "mean_absolute_difference_in_changes_between_members_as_percent_of_their_mean_size": 15.9}, "r²SCAN-D4 against ωB97M-V": {"on_each_member's_sign": {"agree": 4, "disagree": 0}, "on_each_pair's_order": {"agree": 6, "disagree": 0}, "mean_difference": 4.72, "mean_absolute_difference_as_percent_of_the_mean_size": 3.3, "mean_absolute_difference_in_changes_between_members_as_percent_of_their_mean_size": 38.1}, "ωB97M(2) against ωB97M-V": {"on_each_member's_sign": {"agree": 4, "disagree": 0}, "on_each_pair's_order": {"agree": 5, "disagree": 0, "too_close_to_tell": 1}, "mean_difference": 17.3, "mean_absolute_difference_as_percent_of_the_mean_size": 8.2, "mean_absolute_difference_in_changes_between_members_as_percent_of_their_mean_size": 21.8}, "CCSD(T) against ωB97M-V": {"on_each_member's_sign": {"agree": 4, "disagree": 0}, "on_each_pair's_order": {"agree": 5, "disagree": 0, "too_close_to_tell": 1}, "mean_difference": 25.8, "mean_absolute_difference_as_percent_of_the_mean_size": 12.3, "mean_absolute_difference_in_changes_between_members_as_percent_of_their_mean_size": 18.8}}}, {"quantity": "the length of the bond that breaks, in Å", "methods_and_checks": ["Relaxed in PBE0-D3(BJ), in the DFT code. On 33 measured gas-phase bond lengths, PBE0-D3(BJ) is off by a mean of 0.009 Å (0.5%), and passes the marks that were set beforehand."], "members": [{"member": "Ti(iPr)4 (Z = iPr, isopropyl)", "PBE0-D3(BJ)": 2.083}, {"member": "Ti(iPr)Cl3 (Z = Cl)", "PBE0-D3(BJ)": 2.029}, {"member": "Ti(iPr)(NMe2)3 (Z = NMe2, dimethylamido)", "PBE0-D3(BJ)": 2.124}, {"member": "Ti(iPr)(OMe)3 (Z = OMe, methoxo)", "PBE0-D3(BJ)": 2.085}]}]}